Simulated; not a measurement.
{"series": "Core levels of the products of the adsorption of the hydrides of Si, P, S and Cl on bare β-Si₃N₄(0001)", "what_changes": "the element", "about": "These values are gathered from the members' own records, and the series may have further members that aren't given here. A pair of members is compared in the methods that have both. The methods disagree on it if two put it in opposite orders, each by more than any stated margin, and it's otherwise too close to tell if one is within that margin. Signs are counted likewise. A percentage is null where the mean size is within the margin. Agreement between methods doesn't show that they're right.", "quantities": [{"quantity": "shift of the named atom's line from the free molecule's, in eV", "methods_and_checks": ["Plane-wave PAW DFT in VASP 6.6.1, as the difference of total energies with and without a core hole, corrected on a surface for the hole's periodic images. Each functional takes the same structure, which r²SCAN+rVV10 in our DFT code relaxed, mostly from a learned potential's proposal. Each element's binding energies are tied to one measured line, so the functionals' agreement on their size shows little, and it's their changes between members that test them. The runs have a frozen core, and on our test molecules r²SCAN's 2p shifts of Al, Si, P and S were on average 6 to 7% larger than all-electron PySCF's, by up to 0.6 eV, and some metals' were off by as large a share or more. A small shift whose initial- and final-state parts nearly cancel can be off by a larger one. A member with unlike atoms of an element gives the sort that its note names. Unless the quantity names an element, that atom can be of another element from one member to the next, as the one that binds comes first. Outside metals each face has its own zero, its vacuum level, so a change of binding energy between faces includes that of their potentials, and spectra wouldn't show it as it stands. Members can differ in their site and coverage, and their own records have the known errors."], "members": [{"member": "SiH4", "note": "2p3/2 of Si in SiH3, bonded to 3 H, and to N of the surface; counted from free SiH4's Si bonded to 4 H; its sort is unchecked against measurements", "r²SCAN": 0.39, "HSE06": 0.51, "PBEsol": 0.26}, {"member": "PH3", "note": "2p3/2 of P in PH2, bonded to 2 H, and to Si of the surface; counted from free PH3's P bonded to 3 H; its sort is unchecked against measurements", "r²SCAN": -2.1, "HSE06": -2.09, "PBEsol": -2.03}, {"member": "H2S", "note": "2p3/2 of S in SH, bonded to H, and to Si of the surface; counted from free H2S's S bonded to 2 H; its sort is unchecked against measurements", "r²SCAN": -2.87, "HSE06": -2.85, "PBEsol": -2.79}, {"member": "HCl", "note": "2p3/2 of Cl, bonded to Si of the surface; counted from free HCl's Cl bonded to H; its sort is unchecked against measurements", "r²SCAN": -2.46, "HSE06": -2.49, "PBEsol": -2.43}], "agreement": {"margin": 0.1, "all methods": {"on_each_member's_sign": {"agree": 4, "disagree": 0}, "on_each_pair's_order": {"agree": 6, "disagree": 0}}, "HSE06 against r²SCAN": {"on_each_member's_sign": {"agree": 4, "disagree": 0}, "on_each_pair's_order": {"agree": 6, "disagree": 0}, "mean_difference": 0.03, "mean_absolute_difference_as_percent_of_the_mean_size": 2.3, "mean_absolute_difference_in_changes_between_members_as_percent_of_their_mean_size": 4.5}, "PBEsol against r²SCAN": {"on_each_member's_sign": {"agree": 4, "disagree": 0}, "on_each_pair's_order": {"agree": 6, "disagree": 0}, "mean_difference": 0.0125, "mean_absolute_difference_as_percent_of_the_mean_size": 4.0, "mean_absolute_difference_in_changes_between_members_as_percent_of_their_mean_size": 6.6}}}, {"quantity": "shift from the substrate's own line, of a surface atom that the species has changed, in eV", "methods_and_checks": ["Plane-wave PAW DFT in VASP 6.6.1, as the difference of total energies with and without a core hole, corrected on a surface for the hole's periodic images. Each functional takes the same structure, which r²SCAN+rVV10 in our DFT code relaxed, mostly from a learned potential's proposal. Each element's binding energies are tied to one measured line, so the functionals' agreement on their size shows little, and it's their changes between members that test them. The runs have a frozen core, and on our test molecules r²SCAN's 2p shifts of Al, Si, P and S were on average 6 to 7% larger than all-electron PySCF's, by up to 0.6 eV, and some metals' were off by as large a share or more. A small shift whose initial- and final-state parts nearly cancel can be off by a larger one. A member with unlike atoms of an element gives the sort that its note names. Unless the quantity names an element, that atom can be of another element from one member to the next, as the one that binds comes first. Outside metals each face has its own zero, its vacuum level, so a change of binding energy between faces includes that of their potentials, and spectra wouldn't show it as it stands. Members can differ in their site and coverage, and their own records have the known errors."], "members": [{"member": "SiH4", "note": "1s of surface N bonded to 2 Si, and to Si of the species; its sort is unchecked against measurements", "r²SCAN": 0.97, "HSE06": 0.96, "PBEsol": 0.92}, {"member": "PH3", "note": "2p3/2 of surface Si bonded to 3 N, and to P of the species; its sort is unchecked against measurements", "r²SCAN": -0.79, "HSE06": -0.77, "PBEsol": -0.71}, {"member": "H2S", "note": "2p3/2 of surface Si bonded to 3 N, and to S of the species; its sort is unchecked against measurements", "r²SCAN": 0.31, "HSE06": 0.34, "PBEsol": 0.31}, {"member": "HCl", "note": "2p3/2 of surface Si bonded to 3 N, and to Cl of the species; its sort is unchecked against measurements", "r²SCAN": 0.88, "HSE06": 0.9, "PBEsol": 0.83}], "agreement": {"margin": 0.1, "all methods": {"on_each_member's_sign": {"agree": 4, "disagree": 0}, "on_each_pair's_order": {"agree": 5, "disagree": 0, "too_close_to_tell": 1}}, "HSE06 against r²SCAN": {"on_each_member's_sign": {"agree": 4, "disagree": 0}, "on_each_pair's_order": {"agree": 5, "disagree": 0, "too_close_to_tell": 1}, "mean_difference": 0.015, "mean_absolute_difference_as_percent_of_the_mean_size": 2.7, "mean_absolute_difference_in_changes_between_members_as_percent_of_their_mean_size": 2.1}, "PBEsol against r²SCAN": {"on_each_member's_sign": {"agree": 4, "disagree": 0}, "on_each_pair's_order": {"agree": 5, "disagree": 0, "too_close_to_tell": 1}, "mean_difference": -0.005, "mean_absolute_difference_as_percent_of_the_mean_size": 6.1, "mean_absolute_difference_in_changes_between_members_as_percent_of_their_mean_size": 7.5}}}]}